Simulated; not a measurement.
{"formula": "PaFe2B6", "space_group": "Immm", "property": "Bader charges", "method": {"name": "r²SCAN, with Bader's analysis of the density", "program": "our DFT code", "known_error": "In our tests on over 100 crystals, our DFT code's and VASP's mean charges of an element differed by 0.01 e in the median, and by about 0.3 e at most, in perchlorates, where our DFT code's match a calculation with all the electrons."}, "notes": ["A Bader charge is not an oxidation state: in a salt it's usually smaller, and in an alloy it also counts how the atoms share the space.", "Our own script averages the atoms' charges, and gives any maximum of the density on a bond between two like atoms of a non-metal or metalloid to those atoms.", "Electrons between the atoms, as in an electride, count as an atom's unless the density has a maximum there.", "The values leave out spin–orbit coupling.", "The remaining notes are on the crystal's structure and ground state.", "Few compounds of Pa have been made, so a missing competing phase is likelier than usual.", "DFT can miss strong correlation in the 5f bands of protactinium, so the real states at the Fermi level may be quite different.", "r²SCAN can give a metal moments that are too large, or that the real one lacks, and can choose the wrong order."], "structure": {"cell": {"a": 3.066, "b": 6.303, "c": 8.276}, "sites": [["Pa", "2a", 0, 0, 0], ["Fe", "4j", 0.5, 0, 0.3453], ["B", "4h", 0, 0.1442, 0.5], ["B", "8l", 0, 0.2401, 0.3049]], "relaxed_in": "r²SCAN", "starting_structure": "a calculated one, made by putting other elements into a structure from the Materials Project or the Crystallography Open Database and relaxing it with the learned potential PET-OMat"}, "values": {"mean_charges_e": {"Pa": 1.77, "Fe": 0.52, "B": -0.47}, "mean_basin_volumes_Å3": {"Pa": 17.0, "Fe": 8.7, "B": 7.6}}, "ground_state": {"method": "r²SCAN", "program": "our DFT code", "energy_above_hull_meV_per_atom": 0, "magnetic_order": "ferromagnetic"}, "run_times": {"this_property": ["Our DFT code, r²SCAN single point with Bader charges (9 atoms, 1,152 k-points, spin-polarised): 28 s on 16 vCPUs (Intel Xeon)."]}}